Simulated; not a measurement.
{"material": "amorphous Zn₅₃Sn₂₈Ga₁₉ oxide", "family": "amorphous oxide semiconductors", "design": {"base": "Zn", "second": "Sn", "second_percent": 28, "third": "Ga", "third_percent": 19, "fourth": null, "fourth_percent": 0}, "nominal_atomic_percent": {"Ga": 8.0, "O": 57.89, "Sn": 11.79, "Zn": 22.32}, "method": "One cell of this glass, which learned potentials quenched from the melt and DFT then relaxed. One cell's values scatter about the glass's. Springs kept the hot anions from pairing. So fast a quench leaves more disorder than a real glass has, and the composition may really crystallise or unmix. VASP then calculated the cells in r²SCAN+rVV10 at one k-point, without spin. A cell counts as relaxed if no force is over 0.15 eV/Å. A learned potential proposes how the ions follow a strain or a field, and directions in which it slides are pinned. That can leave one cell's modulus a fifth too high. The moduli are Voigt's averages, an upper bound. Neighbours are counted within 1.32 times the cation's usual distance to its three nearest anions, and their means are over the cations. The mean bond length averages each kind of bond's median. The formation energy is from the elements' crystals and molecules, whose runs had their own cutoff and k-meshes, with no correction. The electrons' responses are plain r²SCAN's. ε∞ is from our DFT code, by perturbation theory on a 3×3×3 mesh, with the cells as VASP had relaxed them. The ions' part of κ is VASP's, with Born charges from a finite field at one k-point. The spectrum is VASP's, of independent electrons on a 3×3×3 mesh, with the empty bands raised by HSE06's shift. Tauc's line is fitted where α is 30,000 to 200,000 per cm, and no gap is given where it ends well below the cells' lowest transitions. The index is at 633 nm, from our DFT code's ε∞, with that spectrum's dispersion.", "check_against_measurements": {"summary": "Against measurements on dense films and bulk glasses of oxides and oxynitrides, this method's mean error, and its root-mean-square error in a change, were: density 1% low and 5% (45 cases); Young's modulus 18% low and 21% (29 cases); index 1% high and 3% (34 cases); dielectric constant κ 3% low and 37% (76 cases); Tauc gap 13% low and 23% (31 cases, and 1 with no value). Over amorphous materials of all sorts, they were 1% high and 2% for 50 bond lengths, and 1% high and 13% for 53 coordination numbers. No formation energy or thermal conductivity was compared. Those cases had ε∞ from VASP's finite field at one k-point, so the index and κ with our DFT code's ε∞ haven't been compared with measurements.", "properties": {"density": {"bar": "met", "least_change_taken_as_resolved": "12%"}, "Young's modulus": {"bar": "missed, with an error in a change of 21% (23% among films), against a bar of 11% and 64% for predicting no change", "least_change_taken_as_resolved": "26%"}, "refractive index": {"bar": "missed, with an error in a change of 4.1% among films, against a bar of 3.5% and 19% for predicting no change", "least_change_taken_as_resolved": "7%"}, "dielectric constant κ": {"bar": "missed, with an error in a change of 37% (45% among films), against a bar of 15% and 90% for predicting no change", "least_change_taken_as_resolved": "57%"}, "mean bond length": {"bar": "missed, with an error in a change of 2.7% among films, against a bar of 2% and 22% for predicting no change", "least_change_taken_as_resolved": "4%"}, "mean coordination number": {"bar": "missed, with an error in a change of 13% (15% among films), against a bar of 10% and 69% for predicting no change", "least_change_taken_as_resolved": "17%"}}}, "atoms_in_the_cell": {"Ga": 8, "O": 58, "Sn": 12, "Zn": 22}, "density_g_per_cm3": 5.766, "youngs_modulus_gpa": 99.116, "mean_coordination": 4.833, "mean_bond_length_angstrom": 2.007, "formation_energy_ev_per_atom": -1.695, "static_dielectric_constant": 14.386, "refractive_index": 2.068, "bulk_modulus_gpa": 103.432, "shear_modulus_gpa": 36.976, "electronic_dielectric_constant": 4.056, "hse06_gap_between_levels_at_gamma_ev": 2.236, "failures": [], "structure_from_the_learned_potential": {"cubic_cell_side_angstrom": 10.817, "positions_angstrom": {"Ga": [[7.878, 5.06, 3.556], [4.28, 5.977, 10.003], [5.021, 8.383, 7.268], [10.047, 9.373, 10.763], [7.233, 8.213, 4.411], [7.65, 8.63, 8.858], [2.793, 10.489, 2.425], [9.772, 10.022, 2.997]], "O": [[2.018, 4.748, 6.456], [2.078, 10.172, 8.534], [0.222, 10.798, 6.469], [0.419, 9.171, 3.796], [8.73, 9.73, 7.788], [10.012, 5.026, 6.553], [4.371, 0.56, 2.737], [8.401, 8.725, 2.838], [6.458, 9.973, 4.508], [0.389, 7.612, 7.659], [5.97, 2.544, 1.003], [7.516, 3.997, 7.997], [7.877, 1.855, 6.091], [10.424, 10.779, 9.559], [10.066, 5.093, 10.168], [2.105, 2.292, 8.059], [1.503, 0.857, 3.099], [3.293, 2.976, 1.741], [8.266, 8.971, 10.58], [9.757, 5.334, 3.643], [0.066, 2.744, 5.231], [10.191, 3.066, 1.915], [8.919, 8.043, 5.255], [7.423, 5.045, 5.426], [5.569, 8.864, 1.237], [3.216, 4.594, 9.263], [3.346, 7.679, 7.364], [6.547, 6.66, 3.472], [0.454, 8.119, 10.217], [3.005, 7.005, 2.469], [3.306, 7.544, 10.295], [3.105, 9.491, 4.029], [1.702, 4.17, 3.507], [4.793, 10.164, 6.727], [4.104, 0.361, 9.806], [9.266, 0.231, 4.422], [5.517, 1.736, 4.625], [8.18, 4.836, 1.616], [2.858, 0.799, 5.8], [7.341, 3.143, 3.406], [1.46, 4.612, 0.971], [8.316, 6.952, 8.207], [7.672, 0.769, 2.245], [4.954, 4.981, 6.62], [1.361, 1.883, 0.217], [6.863, 0.996, 8.937], [10.216, 10.556, 1.337], [2.39, 9.672, 0.903], [6.189, 7.448, 6.17], [5.777, 6.17, 9.083], [5.838, 8.859, 8.851], [4.661, 2.274, 7.591], [4.659, 5.538, 0.946], [4.601, 4.389, 3.517], [0.956, 6.699, 4.922], [0.08, 6.987, 1.846], [9.807, 2.346, 8.114], [8.7, 2.339, 10.561]], "Sn": [[1.317, 2.606, 2.228], [4.988, 2.527, 2.777], [7.476, 1.117, 4.284], [6.734, 5.766, 7.428], [4.529, 10.749, 4.79], [3.134, 5.032, 2.211], [7.967, 2.733, 1.513], [0.473, 1.904, 6.942], [3.5, 3.879, 7.402], [10.241, 5.156, 1.402], [0.467, 4.71, 5.018], [3.528, 0.578, 7.775]], "Zn": [[9.587, 6.891, 6.617], [8.67, 3.622, 6.297], [10.1, 7.411, 3.65], [8.716, 0.734, 8.726], [7.299, 9.617, 1.462], [10.319, 6.693, 9.21], [8.985, 3.794, 9.248], [10.295, 1.369, 0.162], [2.092, 0.182, 10.344], [9.204, 9.921, 5.964], [2.205, 8.223, 8.871], [0.13, 9.597, 8.041], [4.631, 9.179, 10.422], [5.392, 7.107, 1.865], [1.925, 6.738, 6.602], [5.501, 5.456, 4.831], [6.591, 2.221, 7.493], [1.337, 10.644, 4.845], [5.685, 1.376, 10.317], [1.99, 3.507, 10.207], [1.779, 7.74, 0.925], [1.983, 7.886, 3.816]]}}, "structure_relaxed_by_dft": {"cubic_cell_side_angstrom": 10.779, "positions_angstrom": {"Ga": [[7.841, 5.067, 3.532], [4.283, 5.949, 9.96], [5.01, 8.356, 7.261], [10.013, 9.336, 10.741], [7.203, 8.182, 4.412], [7.609, 8.59, 8.848], [2.816, 10.424, 2.408], [9.746, 9.994, 2.986]], "O": [[2.029, 4.719, 6.388], [2.072, 10.116, 8.492], [0.218, 10.752, 6.444], [0.435, 9.138, 3.78], [8.696, 9.682, 7.764], [9.994, 4.992, 6.54], [4.382, 0.557, 2.727], [8.372, 8.695, 2.832], [6.443, 9.952, 4.507], [0.402, 7.574, 7.615], [5.956, 2.567, 0.995], [7.479, 3.968, 7.974], [7.852, 1.828, 6.086], [10.396, 10.735, 9.525], [10.056, 5.057, 10.121], [2.079, 2.298, 8.052], [1.523, 0.835, 3.09], [3.281, 2.945, 1.721], [8.229, 8.937, 10.57], [9.727, 5.313, 3.62], [0.054, 2.716, 5.194], [10.15, 3.047, 1.902], [8.895, 8.016, 5.243], [7.413, 5.033, 5.419], [5.505, 8.87, 1.276], [3.199, 4.59, 9.205], [3.341, 7.638, 7.334], [6.516, 6.633, 3.46], [0.444, 8.079, 10.161], [3.057, 6.975, 2.483], [3.286, 7.501, 10.269], [3.126, 9.445, 4.031], [1.686, 4.14, 3.472], [4.782, 10.14, 6.716], [4.064, 0.378, 9.791], [9.245, 0.258, 4.401], [5.492, 1.752, 4.623], [8.156, 4.837, 1.588], [2.849, 0.83, 5.785], [7.326, 3.147, 3.405], [1.463, 4.627, 0.939], [8.308, 6.914, 8.194], [7.635, 0.777, 2.236], [4.936, 4.974, 6.589], [1.344, 1.883, 0.202], [6.826, 0.957, 8.923], [10.211, 10.539, 1.334], [2.391, 9.611, 0.885], [6.191, 7.442, 6.15], [5.777, 6.173, 9.029], [5.796, 8.847, 8.857], [4.647, 2.264, 7.578], [4.654, 5.499, 0.94], [4.574, 4.367, 3.505], [0.955, 6.664, 4.883], [0.09, 6.98, 1.833], [9.766, 2.331, 8.086], [8.645, 2.326, 10.509]], "Sn": [[1.314, 2.568, 2.206], [4.972, 2.519, 2.76], [7.449, 1.126, 4.272], [6.725, 5.735, 7.379], [4.521, 10.727, 4.789], [3.121, 4.999, 2.184], [7.945, 2.738, 1.507], [0.469, 1.89, 6.914], [3.491, 3.861, 7.361], [10.216, 5.145, 1.388], [0.467, 4.68, 4.988], [3.511, 0.576, 7.765]], "Zn": [[9.562, 6.859, 6.586], [8.652, 3.59, 6.282], [10.07, 7.386, 3.646], [8.678, 0.723, 8.696], [7.248, 9.593, 1.467], [10.243, 6.671, 9.166], [8.948, 3.785, 9.213], [10.244, 1.375, 0.14], [2.046, 0.172, 10.302], [9.155, 9.897, 5.938], [2.176, 8.163, 8.841], [0.117, 9.545, 8.006], [4.567, 9.17, 10.418], [5.281, 7.109, 1.896], [1.925, 6.706, 6.563], [5.472, 5.437, 4.805], [6.568, 2.198, 7.489], [1.34, 10.602, 4.833], [5.648, 1.392, 10.288], [1.936, 3.51, 10.121], [1.772, 7.687, 0.914], [1.992, 7.857, 3.8]]}}, "run_times": ["r²SCAN response to a field in our DFT code, 4 runs (100 to 102 atoms): 29 to 36 s each on one H100."]}